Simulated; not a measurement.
{"formula": "CsPbCl3", "space_group": "Pm-3m", "property": "relaxed structure and ground state", "method": {"name": "r²SCANh", "program": "dft", "in_general": "The crystal is relaxed with density functional theory in a plane-wave PAW code, using r²SCANh, a hybrid of r²SCAN with a tenth of exact exchange, with spin. DFT starts from a learned potential's guess (PET-MAD or PET-OMat) where that lies near the starting structure, and from the starting structure too where the guess goes far. A few collinear magnetic orders are tried wherever a moment survives, and the relaxation keeps the starting symmetry unless such an order lowers it. All this is at 0 K, for perfectly ordered crystals, without zero-point energy, spin–orbit coupling, a Hubbard U or long-range dispersion forces. Here r²SCAN relaxes each crystal first and searches its magnetic orders. r²SCANh then relaxes it again on a coarser k-mesh, and its energy is corrected to the usual mesh by the change that r²SCAN shows between the two. That leaves an error of about 2 meV per atom in an insulator, and up to 20 in a metal. Where both functionals give a crystal no moments and a gap of over 0.15 eV, and r²SCAN shows that the coarser mesh displaces its structure, that is corrected in the same way.", "caveats": ["Spin–orbit coupling, which is left out, may narrow this gap. In our tests on 186 insulators with lead, pooled over methods from PBE and r²SCAN to hybrids and G₀W₀, it took 0.3 eV off the gap in the median, and up to 1.4."]}, "structure": {"cell": {"a": 5.673}, "sites": [["Cs", "1a", 0, 0, 0], ["Pb", "1b", 0.5, 0.5, 0.5], ["Cl", "3c", 0, 0.5, 0.5]], "relaxed_in": "r²SCANh", "starting_structure": "a calculated one from the Materials Project", "before_relaxation": {"space_group": "Pm-3m", "cell": {"a": 5.68}, "sites": [["Cs", "1a", 0, 0, 0], ["Pb", "1b", 0.5, 0.5, 0.5], ["Cl", "3c", 0, 0.5, 0.5]]}}, "values": {"volume_Å3_per_atom": 36.52, "density_g_per_cm3": 4.06, "formation_energy_eV_per_atom": -1.77, "band_gap_eV": 2.94, "least_direct_gap_eV": 2.94, "magnetic_order": "none"}, "notes_on_the_results": {"notes": ["Relaxed CsPbCl₃: space group Pm-3m, 5 atoms in the primitive cell, 36.52 Å³ per atom, 4.06 g/cm³", "Neighbours: Cs has 12 Cl at 4.01 Å [CsCl₁₂ cuboctahedron]. Pb has 6 Cl at 2.84 Å [PbCl₆ octahedron]. Cl has 2 Pb at 2.84 Å (180° apart) and 4 Cs at 4.01 Å.", "Formation energy: −1.770 eV per atom, from bcc Cs (space group Im-3m), fcc Pb (space group Fm-3m) and Cl₂ molecules.", "Magnetism: no moments.", "r²SCAN had relaxed the crystal to 36.52 Å³ per atom.", "Band gap (r²SCANh): 2.94 eV, direct, at R. Spin–orbit coupling, which is left out, may narrow this gap. In our tests on 186 insulators with lead, pooled over methods from PBE and r²SCAN to hybrids and G₀W₀, it took 0.3 eV off the gap in the median, and up to 1.4. On this structure r²SCAN's gap is 2.46 eV, and direct."]}, "run_times": {"this_calculation": ["r²SCAN single point, 3 runs (5 atoms): from 4 s (256 k-points) to 5 s (54 k-points, spin-polarised) on 4 vCPUs, summing to 13 s.", "r²SCAN relaxation, 2 runs (5 atoms, 4 steps): 6 s (54 k-points) and 9 s (256 k-points) on 4 vCPUs (AMD EPYC).", "r²SCANh relaxation (5 atoms, 32 k-points, 2 steps): 10 s on 16 vCPUs (AMD EPYC).", "r²SCAN single point with band energies, 2 runs (5 atoms, 54 k-points): 3 s (bands at 2 k-points) and 4 s (bands at 28 k-points) on 4 vCPUs (AMD EPYC).", "r²SCANh single point (5 atoms, 54 k-points): 10 s on 16 vCPUs (Intel Xeon).", "Together these used 7.7 vCPU-minutes."]}}